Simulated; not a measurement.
{"formula": "CaNi4O8", "space_group": "R-3m", "property": "vacancy", "of": {"defect": "O vacancy", "site": ["O", "6c", 0, 0, 0.2233], "charge": 0}, "method": {"name": "r²SCAN+U (U = 2.4 eV on Ni) supercell, relaxed in a fixed cell", "program": "dft"}, "notes": ["Those differ slightly, which adds to the error of any difference between the runs, and can by itself fail a check.", "It is in an antiferromagnetic supercell of 78 atoms that repeats every 10.3 Å.", "With a U, the energy of elemental O has a shift that is fitted to measured formation enthalpies.", "Only the neutral defect was calculated, though in a crystal with a gap a charged one may cost less.", "An element's sites are numbered in the order in which the structure lists them.", "The remaining notes are on the crystal's structure and ground state.", "In our tests on oxides of divalent Mn or Ni, the gap in r²SCAN with a U was mostly too narrow, by up to 1.8 eV.", "r²SCAN+U can choose the wrong magnetic order, or give one to a crystal that really has none."], "caution": "Some of these results are doubtful; see the notes after them.", "structure": {"cell": {"a": 5.662, "c": 16.746}, "sites": [["Ca", "3a", 0, 0, 0], ["Ni", "3b", 0, 0, 0.5], ["Ni", "9d", 0.5, 0, 0.5], ["O", "6c", 0, 0, 0.2233], ["O", "18h", 0.1557, 0.8443, 0.1073]], "relaxed_in": "r²SCAN+U (U = 2.4 eV on Ni)", "starting_structure": "a calculated one from the Materials Project"}, "values": {"formation_energy_with_its_atom_put_in_its_element_eV": 1.14, "element_as": "O₂'s fitted energy", "change_of_net_moment_muB": null}, "ground_state": {"method": "r²SCAN+U", "program": "dft", "energy_above_hull_meV_per_atom": 24, "magnetic_order": "antiferromagnetic"}, "notes_on_the_results": {"notes": ["Of the sites that DFT relaxed, the cheapest is O1.", "Relaxing moves the nearest atoms: 3 Ni by 0.06 Å outwards on average.", "It has a net moment of 0.27 μB. This cell's electrons don't divide between the spins in whole numbers, as a lone defect's would, so its moment is unsure. The crystal's gap in r²SCAN+U is 0.63 eV, and the vacancy leaves 1.0 empty states about 0.1 eV above the valence band. Its filled levels lie in the valence band or near it, so any electrons that it frees lie that low, which doesn't rule out a deep donor.", "Taken as a simple anion's, the vacancy frees two electrons. A U can hold them on single atoms, so relaxations were started with them on chosen atoms, and with none chosen. In the lowest, they go partly to 3 Ni at 1.9 Å from the empty site. The moment within those atoms' spheres is 0.8 to 0.9 μB, against 0.0 in the crystal. Every start ended in that state. Other placements may be lower.", "A learned potential (PET-OMat) gave DFT its first guesses, and found no other low minimum by pushing the atoms around this vacancy. Also relaxed: O2, 0.50 eV higher (its largest move is Ca's 0.23 Å); another O2, 0.52 eV higher (its largest move is Ca's 0.22 Å).", "The crystal lies above a mixture that has elemental O, so O's chemical potential in it may be above the element's, which would raise the energy by as much."]}, "run_times": {"this_property": ["The learned potential PET-OMat, relaxations of a supercell with a vacancy (77 atoms, 3 defect positions): 52 s on 16 vCPUs (AMD EPYC).", "r²SCAN+U relaxation in a fixed cell, 2 runs (77 atoms, 12 k-points, spin-polarised, 5 steps): 20 min each on 16 vCPUs (AMD EPYC).", "r²SCAN+U single point, 3 runs (spin-polarised): from 21 s (26 atoms, 36 k-points) to 5.4 min (77 atoms, 48 k-points) on 16 vCPUs (AMD EPYC), summing to 6.3 min.", "r²SCAN+U relaxation in a fixed cell, 8 runs (12 k-points, spin-polarised): from 97 s (77 atoms, 4 steps) to 3.1 min (77 atoms, 5 steps) on 16 vCPUs (AMD EPYC), summing to 18 min.", "Together these used 17 vCPU-hours.", "Its runs, timed or not, include those on the perfect crystal, but not any shared ones behind its element's energy."]}}